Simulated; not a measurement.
{"subject": "Diffusion of Mo along the Σ11 (113)[1-10] symmetric tilt boundary of Cu (fcc)", "series": ["Solutes and the host's own atoms diffusing along the Σ11 (113)[1-10] symmetric tilt boundary of Cu (fcc), in which the moving element changes", "Diffusion of Mo along grain boundaries of Cu (fcc), in which the boundary changes", "Diffusion of Mo along the Σ11 (113)[1-10] symmetric tilt boundary of metals, in which the host changes"], "method": "Plane-wave PAW r²SCAN, at a cutoff of 450 eV, with no spin–orbit coupling, zero-point energy, tunnelling or entropy. The periodic cell has 176 sites and one defect, 9.8 Å from its images. Its size is fixed, as are the atoms at its second boundary, 12.0 Å away. The perfect crystal's cell has 108 sites, and meshes that are about as dense. A learned potential proposed the defect's forms and the hops between them, some of several atoms at once, within about 4.5 Å of the boundary. An optimiser of ours then relaxed on r²SCAN's forces the forms that might be lowest, and the forms and saddles of the lowest routes, aiming at 0.03 eV/Å, on 4 k-points and with a Gaussian smearing of 0.25 eV. It passed by those of the host's hops that the potential, corrected by the case's DFT results, put about 0.3 eV or more under their route's top. Hops in which atoms pass from site to site in a ring round the cell were left out. Each relaxed hop was traced from end to end, in steps that move no atom by more than about 1 Å, so a short one may have no points but its ends and its top. No frequencies were calculated. Each energy is a single point on 30 k-points, with a search for lower electronic states, extrapolated from a smearing of 0.15 eV. There the program solves a few k-points and interpolates to the rest, and the search's trials take a coarser mesh. The other methods are such single points on r²SCAN's deciding structures, on 30 k-points, scaled to their own volume of Cu: PBEsol (360 eV, lengths × 0.9964) and RPBE (360 eV, lengths × 1.0269). Lengths, charges and moments are r²SCAN's. A route is a chain of hops that carries Mo on without end, at least partly along the named direction, and its migration barrier is its highest point over that defect's lowest form. A guest and its vacancy or extra atom travel together, within about half the cell's width, so routes on which they part are left out. Each activation energy counts from the lowest state in its own cell, so where the boundary binds the mover it can have a higher one than the crystal and still carry more. An activation energy adds the cost of forming that defect from the lowest state of Mo in the same cell, with the host's atoms taken from or given to the perfect crystal.", "known_errors": "In random cases without a gap, a second search, twice as hard and on another potential, changed the easiest direction's value by 0.03 eV on average (2% of the mean value), and by over 0.1 eV in 4 of 32, and the other direction's by 0.02 eV on average (1% of the mean value), and by over 0.1 eV in 3 of 32. In tests, mostly of metals' grain boundaries, a new search in a cell of about twice the area changed the easiest direction's value by 0.15 eV on average (8% of the mean value), and by over 0.1 eV in 7 of 12, and the other direction's by 0.13 eV on average (6% of the mean value), and by over 0.1 eV in 3 of 11. One ordered boundary or interface at 0 K isn't a real one, which is more disordered and has many routes.", "lab_check": "This sort missed its lab check, of activation energies in metals. Differences between guests in one metal were off by 0.41 eV, or 148% of their measured size. Differences between metals' self-diffusion were off by 0.50 eV, or 54% of their measured size. Most guests' measurements are of the triple product, which includes segregation, and were compared with the route's top over the guest in the perfect crystal. The median of three of our higher-energy boundaries stood for a polycrystal. Each was taken in its easiest direction, though a real polycrystal needs the harder ones too.", "clean_boundary": {"method": "r²SCAN", "crystal": "fcc", "sigma": 11, "disorientation_deg": 50.48, "energy_J_m2": 0.348, "excess_volume_A": 0.14, "work_of_separation_J_m2": 3.36, "roomiest_hole_radius_A": 1.92, "roomiest_hole_radius_in_the_bulk_A": 1.79, "repeat_in_coincidence_cells": 1, "found_by": "A search of 2,376 trials on interatomic potentials, ranked by the learned PET-MAD, varied the grains' slide, the boundary's number of atoms and its repeat, at the crystal's composition. r²SCAN relaxed the lowest candidates, and this is the lowest of those that ended soundly, or the simplest that ties with it."}, "in_the_perfect_crystal": [{"defect": "Mo on a site", "searched": {"PET-MAD": {"starts": 5, "forms": 1}, "r²SCAN": {"forms": 1}}, "forms": [{"form": "A", "Mo": {"neighbours_A": {"Cu": [2.57, 2.57, 2.57, 2.57, 2.57, 2.57, 2.57, 2.57, 2.57, 2.57, 2.57, 2.57]}, "next_atom_beyond_those_A": 3.57, "Voronoi_volume_A3": 12.0, "from_the_nearest_Cu_site_A": 0.0, "Bader_charge_e": 0.55, "moment_muB": 0.0}, "over_the_lowest_form_eV": {"r²SCAN": 0.0}}], "lowest_form_over_the_lowest_state_of_Mo_here_eV": {"r²SCAN": 0.0, "PBEsol": 0.0, "RPBE": 0.0}}, {"defect": "Mo in place of Cu, with one Cu vacancy", "searched": {"PET-MAD": {"starts": 20, "forms": 6, "paths": 9}, "r²SCAN": {"forms": 6, "paths": 2}}, "forms": [{"form": "A", "Mo": {"neighbours_A": {"Cu": [2.56, 2.57, 2.57, 2.57, 2.57, 2.57, 2.57, 2.58, 2.58, 2.58, 2.58, 2.58]}, "next_atom_beyond_those_A": 3.56, "Voronoi_volume_A3": 12.1, "from_the_nearest_Cu_site_A": 0.02, "Bader_charge_e": 0.55, "moment_muB": 0.0}, "emptiest_Cu_site_before_it_was_emptied": {"neighbours_A": {"Cu": [2.53, 2.53, 2.53, 2.53, 2.53, 2.53, 2.53, 2.53, 2.53, 2.53, 2.53, 2.53]}, "next_atom_beyond_those_A": 3.58, "Voronoi_volume_A3": 11.4}, "nearest_atom_to_that_site_now_A": 2.47, "Mo_to_that_A": 4.36, "over_the_lowest_form_eV": {"r²SCAN": 0.0}}, {"form": "B", "Mo": {"neighbours_A": {"Cu": [2.56, 2.57, 2.57, 2.57, 2.57, 2.57, 2.57, 2.57, 2.57, 2.57, 2.57, 2.57]}, "next_atom_beyond_those_A": 3.57, "Voronoi_volume_A3": 12.0, "from_the_nearest_Cu_site_A": 0.0, "Bader_charge_e": 0.54, "moment_muB": 0.08}, "emptiest_Cu_site_before_it_was_emptied": {"neighbours_A": {"Cu": [2.53, 2.53, 2.53, 2.53, 2.53, 2.53, 2.53, 2.53, 2.53, 2.53, 2.53, 2.53]}, "next_atom_beyond_those_A": 3.58, "Voronoi_volume_A3": 11.4}, "nearest_atom_to_that_site_now_A": 2.49, "Mo_to_that_A": 3.58, "over_the_lowest_form_eV": {"r²SCAN": 0.06}}, {"form": "C", "Mo": {"neighbours_A": {"Cu": [2.53, 2.53, 2.53, 2.53, 2.57, 2.57, 2.61, 2.61, 2.61, 2.61, 2.63]}, "next_atom_beyond_those_A": 3.44, "Voronoi_volume_A3": 13.1, "from_the_nearest_Cu_site_A": 0.12, "Bader_charge_e": 0.58, "moment_muB": 0.87}, "emptiest_Cu_site_before_it_was_emptied": {"neighbours_A": {"Cu": [2.53, 2.53, 2.53, 2.53, 2.53, 2.53, 2.53, 2.53, 2.53, 2.53, 2.53, 2.53]}, "next_atom_beyond_those_A": 3.58, "Voronoi_volume_A3": 11.4}, "nearest_atom_to_that_site_now_A": 2.4, "Mo_to_that_A": 2.4, "over_the_lowest_form_eV": {"r²SCAN": 0.06}}, {"form": "D", "Mo": {"neighbours_A": {"Cu": [2.56, 2.57, 2.57, 2.57, 2.57, 2.57, 2.58, 2.58, 2.58, 2.58, 2.59, 2.6]}, "next_atom_beyond_those_A": 3.56, "Voronoi_volume_A3": 12.1, "from_the_nearest_Cu_site_A": 0.02, "Bader_charge_e": 0.56, "moment_muB": 0.46}, "emptiest_Cu_site_before_it_was_emptied": {"neighbours_A": {"Cu": [2.53, 2.53, 2.53, 2.53, 2.53, 2.53, 2.53, 2.53, 2.53, 2.53, 2.53, 2.53]}, "next_atom_beyond_those_A": 3.58, "Voronoi_volume_A3": 11.4}, "nearest_atom_to_that_site_now_A": 2.43, "Mo_to_that_A": 5.03, "over_the_lowest_form_eV": {"r²SCAN": 0.07}}], "lowest_form_over_the_lowest_state_of_Mo_here_eV": {"r²SCAN": 1.12, "PBEsol": 1.21, "RPBE": 0.97}, "main_hops": [{"hop": 1, "between_forms": ["C", "C"], "atoms_that_move_A": [["Mo", 2.28]], "Mo_at_the_top": {"neighbours_A": {"Cu": [2.43, 2.43, 2.43, 2.44, 2.75, 2.76, 2.76, 2.76]}, "next_atom_beyond_those_A": 3.27, "Voronoi_volume_A3": 15.1, "Bader_charge_e": 0.64, "moment_muB": 1.7}, "top_over_its_two_ends_eV": {"r²SCAN": [0.79, 0.79]}, "top_over_the_lowest_form_eV": {"r²SCAN": 0.86}}], "lowest_route_in_any_direction": {"hops_in_a_repeat": 5, "repeat_A": 2.53, "highest_hop": 1, "migration_barrier_eV": {"r²SCAN": 0.86, "PBEsol": 0.96, "RPBE": 0.9}}}, {"defect": "Mo as an interstitial, or on a site beside an interstitial Cu atom", "not_calculated": "The learned potential put this defect's forms, and any routes that it found, over 1 eV above another's."}], "at_the_boundary": [{"defect": "Mo on a site", "searched": {"PET-MAD": {"starts": 21, "forms": 5}, "r²SCAN": {"forms": 3}}, "forms": [{"form": "A", "Mo": {"height_A": 0.0, "neighbours_A": {"Cu": [2.57, 2.57, 2.57, 2.57, 2.6, 2.6, 2.6, 2.6, 2.66, 2.66, 2.67, 2.67]}, "next_atom_beyond_those_A": 3.54, "Voronoi_volume_A3": 12.8, "from_the_nearest_Cu_site_A": 0.08, "Bader_charge_e": 0.58, "moment_muB": 0.64}, "over_the_lowest_form_eV": {"r²SCAN": 0.0}}, {"form": "B", "Mo": {"height_A": 2.19, "neighbours_A": {"Cu": [2.54, 2.56, 2.57, 2.57, 2.57, 2.58, 2.59, 2.59, 2.59, 2.59, 2.6, 2.6]}, "next_atom_beyond_those_A": 3.52, "Voronoi_volume_A3": 12.1, "from_the_nearest_Cu_site_A": 0.02, "Bader_charge_e": 0.55, "moment_muB": 0.0}, "over_the_lowest_form_eV": {"r²SCAN": 0.08}}], "lowest_form_over_the_lowest_state_of_Mo_here_eV": {"r²SCAN": 0.0, "PBEsol": 0.0, "RPBE": 0.0}}, {"defect": "Mo in place of Cu, with one Cu vacancy", "searched": {"PET-MAD": {"starts": 142, "forms": 111, "paths": 175}, "r²SCAN": {"forms": 15, "paths": 11, "further_tops_looked_at": 1}}, "forms": [{"form": "A", "Mo": {"height_A": 0.65, "neighbours_A": {"Cu": [2.51, 2.59, 2.59, 2.64, 2.64, 2.69, 2.7, 2.77, 2.9, 2.91, 3.02, 3.04]}, "next_atom_beyond_those_A": 3.37, "Voronoi_volume_A3": 15.2, "from_the_nearest_Cu_site_A": 0.55, "Bader_charge_e": 0.64, "moment_muB": 1.83}, "emptiest_Cu_site_before_it_was_emptied": {"height_A": 1.19, "neighbours_A": {"Cu": [2.39, 2.49, 2.51, 2.51, 2.51, 2.51, 2.53, 2.53, 2.57, 2.59, 2.59]}, "next_atom_beyond_those_A": 3.48, "Voronoi_volume_A3": 11.8}, "nearest_atom_to_that_site_now_A": 1.84, "Mo_to_that_A": 1.84, "over_the_lowest_form_eV": {"r²SCAN": 0.0}}, {"form": "B", "Mo": {"height_A": 2.14, "neighbours_A": {"Cu": [2.52, 2.53, 2.55, 2.56, 2.57, 2.58, 2.59, 2.6, 2.62, 2.62, 2.64]}, "next_atom_beyond_those_A": 3.47, "Voronoi_volume_A3": 13.2, "from_the_nearest_Cu_site_A": 0.11, "Bader_charge_e": 0.56, "moment_muB": 0.0}, "emptiest_Cu_site_before_it_was_emptied": {"height_A": 1.19, "neighbours_A": {"Cu": [2.39, 2.49, 2.51, 2.51, 2.51, 2.51, 2.53, 2.53, 2.57, 2.59, 2.59]}, "next_atom_beyond_those_A": 3.48, "Voronoi_volume_A3": 11.8}, "nearest_atom_to_that_site_now_A": 2.18, "Mo_to_that_A": 2.4, "over_the_lowest_form_eV": {"r²SCAN": 0.31}}, {"form": "C", "Mo": {"height_A": 1.13, "neighbours_A": {"Cu": [2.44, 2.57, 2.57, 2.57, 2.57, 2.59, 2.59, 2.59, 2.6, 2.6, 2.61]}, "next_atom_beyond_those_A": 3.39, "Voronoi_volume_A3": 12.6, "from_the_nearest_Cu_site_A": 0.08, "Bader_charge_e": 0.58, "moment_muB": 0.0}, "emptiest_Cu_site_before_it_was_emptied": {"height_A": 1.19, "neighbours_A": {"Cu": [2.39, 2.49, 2.51, 2.51, 2.51, 2.51, 2.53, 2.53, 2.57, 2.59, 2.59]}, "next_atom_beyond_those_A": 3.48, "Voronoi_volume_A3": 11.8}, "nearest_atom_to_that_site_now_A": 2.23, "Mo_to_that_A": 4.39, "over_the_lowest_form_eV": {"r²SCAN": 0.31}}, {"form": "D", "Mo": {"height_A": 1.14, "neighbours_A": {"Cu": [2.44, 2.52, 2.52, 2.56, 2.59, 2.6, 2.63, 2.65, 2.69, 2.69]}, "next_atom_beyond_those_A": 3.12, "Voronoi_volume_A3": 13.8, "from_the_nearest_Cu_site_A": 0.21, "Bader_charge_e": 0.58, "moment_muB": 1.11}, "emptiest_Cu_site_before_it_was_emptied": {"height_A": 1.19, "neighbours_A": {"Cu": [2.39, 2.49, 2.51, 2.51, 2.51, 2.51, 2.53, 2.53, 2.57, 2.59, 2.59]}, "next_atom_beyond_those_A": 3.48, "Voronoi_volume_A3": 11.8}, "nearest_atom_to_that_site_now_A": 2.17, "Mo_to_that_A": 2.33, "over_the_lowest_form_eV": {"r²SCAN": 0.34}}, {"form": "E", "Mo": {"height_A": 1.17, "neighbours_A": {"Cu": [2.47, 2.5, 2.52, 2.54, 2.56, 2.63, 2.63, 2.65, 2.67, 2.78]}, "next_atom_beyond_those_A": 3.17, "Voronoi_volume_A3": 14.0, "from_the_nearest_Cu_site_A": 0.28, "Bader_charge_e": 0.6, "moment_muB": 0.83}, "emptiest_Cu_site_before_it_was_emptied": {"height_A": 2.2, "neighbours_A": {"Cu": [2.49, 2.51, 2.51, 2.53, 2.53, 2.54, 2.54, 2.54, 2.54, 2.55, 2.57, 2.57]}, "next_atom_beyond_those_A": 3.55, "Voronoi_volume_A3": 11.5}, "nearest_atom_to_that_site_now_A": 2.29, "Mo_to_that_A": 2.29, "over_the_lowest_form_eV": {"r²SCAN": 0.51}}, {"form": "F", "Mo": {"height_A": 1.21, "neighbours_A": {"Cu": [2.48, 2.54, 2.54, 2.57, 2.58, 2.58, 2.58, 2.61, 2.62, 2.66]}, "next_atom_beyond_those_A": 3.39, "Voronoi_volume_A3": 13.8, "from_the_nearest_Cu_site_A": 0.13, "Bader_charge_e": 0.59, "moment_muB": 1.19}, "emptiest_Cu_site_before_it_was_emptied": {"height_A": 2.2, "neighbours_A": {"Cu": [2.49, 2.51, 2.51, 2.53, 2.53, 2.54, 2.54, 2.54, 2.54, 2.55, 2.57, 2.57]}, "next_atom_beyond_those_A": 3.55, "Voronoi_volume_A3": 11.5}, "nearest_atom_to_that_site_now_A": 2.37, "Mo_to_that_A": 2.37, "over_the_lowest_form_eV": {"r²SCAN": 0.6}}], "lowest_form_over_the_lowest_state_of_Mo_here_eV": {"r²SCAN": 0.82, "PBEsol": 1.0, "RPBE": 0.86}, "main_hops": [{"hop": 1, "between_forms": ["D", "one that isn't listed"], "atoms_that_move_A": [["Cu", 2.0]], "Cu_at_the_top": {"height_A": 0.04, "neighbours_A": {"Cu": [2.37, 2.47, 2.49, 2.68, 2.74, 2.79], "Mo": [2.73]}, "next_atom_beyond_those_A": 3.04, "Voronoi_volume_A3": 15.3, "Bader_charge_e": 0.07, "moment_muB": 0.01}, "top_over_the_lowest_form_eV": {"r²SCAN": 0.6}}, {"hop": 2, "between_forms": ["D", "D"], "atoms_that_move_A": [["Mo", 2.12]], "Mo_at_the_top": {"height_A": 1.04, "neighbours_A": {"Cu": [2.45, 2.47, 2.48, 2.56, 2.56, 2.75, 2.75, 2.77, 2.77]}, "next_atom_beyond_those_A": 3.32, "Voronoi_volume_A3": 14.9, "Bader_charge_e": 0.61, "moment_muB": 1.78}, "top_over_its_two_ends_eV": {"r²SCAN": [0.29, 0.29]}, "top_over_the_lowest_form_eV": {"r²SCAN": 0.63}}, {"hop": 3, "between_forms": ["B", "E"], "atoms_that_move_A": [["Mo", 2.18]], "Mo_at_the_top": {"height_A": 1.64, "neighbours_A": {"Cu": [2.44, 2.47, 2.49, 2.5, 2.66, 2.82, 2.89, 2.92]}, "next_atom_beyond_those_A": 3.08, "Voronoi_volume_A3": 15.2, "Bader_charge_e": 0.63, "moment_muB": 1.88}, "top_over_its_two_ends_eV": {"r²SCAN": [0.66, 0.46]}, "top_over_the_lowest_form_eV": {"r²SCAN": 0.97}}, {"hop": 4, "between_forms": ["one that isn't listed", "one that isn't listed"], "atoms_that_move_A": [["Cu", 2.42]], "Cu_at_the_top": {"height_A": 1.63, "neighbours_A": {"Cu": [2.35, 2.35, 2.36, 2.36]}, "next_atom_beyond_those_A": 2.64, "Voronoi_volume_A3": 14.5, "Bader_charge_e": 0.08, "moment_muB": 0.0}, "top_over_the_lowest_form_eV": {"r²SCAN": 1.04}}, {"hop": 5, "between_forms": ["F", "C"], "atoms_that_move_A": [["Cu", 2.44]], "Cu_at_the_top": {"height_A": 1.54, "neighbours_A": {"Cu": [2.36, 2.36, 2.36, 2.37]}, "next_atom_beyond_those_A": 2.63, "Voronoi_volume_A3": 14.6, "Bader_charge_e": 0.06, "moment_muB": 0.01}, "top_over_its_two_ends_eV": {"r²SCAN": [0.48, 0.77]}, "top_over_the_lowest_form_eV": {"r²SCAN": 1.09}}], "lowest_route_along_[1-10]": {"hops_in_a_repeat": 5, "repeat_A": {"[1-10]": 2.53, "[33-2]": 0.0}, "highest_hop": 2, "migration_barrier_eV": {"r²SCAN": 0.63, "PBEsol": 0.64, "RPBE": 0.52}}, "lowest_route_along_[33-2]": {"hops_in_a_repeat": 14, "repeat_A": {"[1-10]": 1.26, "[33-2]": 4.19}, "highest_hop": 5, "migration_barrier_eV": {"r²SCAN": 1.09, "PBEsol": 1.02, "RPBE": 0.83}}}, {"defect": "Mo as an interstitial, or on a site beside an interstitial Cu atom", "not_calculated": "The learned potential put this defect's forms, and any routes that it found, over 1 eV above another's."}], "result": {"in the perfect crystal": {"carried_in_r²SCAN_by": "Mo in place of Cu, with one Cu vacancy", "activation_energy_eV": {"r²SCAN": 1.97, "PBEsol": 2.17, "RPBE": 1.87}}, "along [1-10]": {"carried_in_r²SCAN_by": "Mo in place of Cu, with one Cu vacancy", "activation_energy_eV": {"r²SCAN": 1.45, "PBEsol": 1.64, "RPBE": 1.38}}, "along [33-2]": {"carried_in_r²SCAN_by": "Mo in place of Cu, with one Cu vacancy", "activation_energy_eV": {"r²SCAN": 1.91, "PBEsol": 2.03, "RPBE": 1.7}}, "segregation_energy_eV_negative_if_bound": {"r²SCAN": -0.19, "PBEsol": -0.19, "RPBE": -0.12}, "easiest_top_over_the_lowest_state_in_the_perfect_crystal_eV": {"r²SCAN": 1.26, "PBEsol": 1.45, "RPBE": 1.26}, "easiest_direction_less_the_perfect_crystal_eV": {"r²SCAN": -0.52, "PBEsol": -0.53, "RPBE": -0.5}, "agreement": "The methods agree on the sign. In r²SCAN, PBEsol and RPBE the activation energy is lower along the boundary. They span 0.03 eV, or 6% of the largest.", "with_the_segregation_energy_counted": {"about": "That difference plus the segregation energy is the change in the activation energy of the flux of Mo, while it's dilute and in equilibrium with the perfect crystal. A strongly bound one soon fills its sites, and then gains less.", "easiest_direction_less_the_perfect_crystal_eV": {"r²SCAN": -0.72, "PBEsol": -0.73, "RPBE": -0.61}, "agreement": "The methods agree on the sign. In r²SCAN, PBEsol and RPBE that flux has a lower activation energy along the boundary. They span 0.12 eV, or 16% of the largest."}, "log10_rates": {"about": "The common logarithm of (kT/h) exp(−E/kT), per second, with that activation energy as E. The prefactor is assumed, and entropies and correlation are left out, so it may be off by a few powers of ten.", "at_100_C": {"easiest direction": {"r²SCAN": -6.7, "PBEsol": -9.3, "RPBE": -5.7, "spread": 3.6}, "perfect crystal": {"r²SCAN": -13.7, "PBEsol": -16.4, "RPBE": -12.4, "spread": 4.0}}, "at_400_C": {"easiest direction": {"r²SCAN": 2.3, "PBEsol": 0.9, "RPBE": 2.8, "spread": 1.9}, "perfect crystal": {"r²SCAN": -1.6, "PBEsol": -3.1, "RPBE": -0.9, "spread": 2.2}}}}, "structures": {"of": "Mo in place of Cu, with one Cu vacancy, at the boundary, relaxed in r²SCAN", "cell_A": [[5.0567, -8.3857, 0.0], [5.0567, 8.3857, 0.0], [0.0, 0.0, 24.0057]], "boundary_at_z_A": 12.0, "symbols": "Cu Cu Cu Cu Cu Cu Cu Cu Cu Cu Cu Cu Cu Cu Cu Cu Cu Cu Cu Cu Cu Cu Cu Cu Cu Cu Cu Cu Cu Cu Cu Cu Cu Cu Cu Cu Cu Cu Cu Cu Cu Cu Cu Cu Cu Cu Cu Cu Cu Cu Cu Cu Cu Cu Cu Cu Cu Cu Cu Cu Cu Cu Cu Cu Cu Cu Cu Cu Cu Cu Cu Cu Cu Cu Cu Cu Cu Cu Cu Cu Cu Cu Cu Cu Cu Cu Cu Cu Cu Cu Cu Cu Cu Cu Cu Cu Cu Cu Cu Cu Cu Cu Cu Cu Cu Cu Cu Cu Cu Cu Cu Cu Cu Cu Cu Cu Cu Cu Cu Cu Cu Cu Cu Cu Cu Cu Cu Cu Cu Cu Cu Cu Cu Cu Cu Cu Cu Cu Cu Cu Cu Cu Cu Cu Cu Cu Cu Cu Cu Cu Cu Cu Cu Cu Cu Cu Cu Cu Cu Cu Cu Cu Cu Cu Cu Cu Cu Cu Cu Cu Cu Cu Cu Cu Mo", "lowest_form_A": [[3.16, 2.12, 0.0], [1.9, 0.2, 1.2], [1.9, 0.2, 22.81], [5.69, 2.12, 0.0], [4.42, 0.2, 1.2], [4.42, 0.2, 22.81], [6.95, 6.31, 0.0], [5.69, 4.39, 1.2], [5.69, 4.39, 22.81], [6.95, -2.08, 0.0], [5.69, -4.0, 1.2], [5.69, -4.0, 22.81], [8.22, 2.12, 0.0], [6.95, 0.2, 1.2], [6.95, 0.2, 22.81], [9.48, 6.31, 0.0], [8.22, 4.39, 1.2], [8.22, 4.39, 22.81], [9.48, -2.08, 0.0], [8.22, -4.0, 1.2], [8.22, -4.0, 22.81], [10.75, 2.12, 0.0], [9.48, 0.2, 1.2], [9.48, 0.2, 22.81], [1.9, 2.47, 2.21], [0.64, 0.57, 3.33], [3.17, 2.85, 4.39], [1.91, 0.96, 5.49], [1.91, 3.25, 6.57], [0.66, 1.35, 7.65], [3.15, 3.64, 8.77], [1.92, 1.74, 9.87], [0.6, 1.95, 12.02], [1.92, 1.75, 14.15], [3.16, 3.61, 15.3], [0.66, 1.32, 16.36], [1.91, 3.23, 17.46], [1.91, 0.94, 18.52], [3.17, 2.84, 19.62], [0.64, 0.56, 20.67], [1.9, 2.47, 21.8], [4.42, 2.47, 2.21], [3.16, 0.57, 3.33], [5.69, 2.85, 4.38], [4.43, 0.95, 5.48], [4.43, 3.24, 6.55], [3.17, 1.35, 7.65], [5.71, 3.61, 8.66], [4.45, 1.7, 9.79], [4.5, 3.95, 10.81], [3.25, 1.94, 12.02], [4.34, 3.94, 13.17], [4.44, 1.7, 14.22], [5.7, 3.6, 15.3], [3.17, 1.32, 16.36], [4.43, 3.22, 17.46], [4.43, 0.94, 18.52], [5.7, 2.84, 19.62], [3.16, 0.56, 20.67], [4.43, 2.47, 21.8], [5.69, 6.66, 2.21], [4.43, 4.76, 3.33], [6.96, 7.04, 4.38], [5.7, 5.14, 5.48], [5.7, 7.43, 6.54], [4.43, 5.52, 7.64], [6.97, 7.81, 8.68], [5.71, 5.89, 9.79], [5.72, 8.14, 10.8], [4.43, 6.22, 12.0], [5.72, 8.13, 13.21], [5.7, 5.86, 14.19], [6.98, 7.78, 15.32], [4.43, 5.51, 16.36], [5.7, 7.41, 17.47], [5.7, 5.13, 18.52], [6.96, 7.03, 19.63], [4.43, 4.76, 20.68], [5.69, 6.66, 21.8], [5.69, -1.72, 2.2], [4.43, -3.62, 3.33], [6.96, -1.34, 4.38], [5.7, -3.24, 5.48], [5.71, -0.96, 6.53], [4.46, -2.86, 7.64], [6.97, -0.58, 8.69], [5.72, -2.48, 9.84], [5.69, -0.18, 10.81], [4.47, -2.16, 12.0], [5.69, -0.17, 13.22], [5.74, -2.52, 14.17], [6.97, -0.6, 15.32], [4.45, -2.88, 16.36], [5.7, -0.97, 17.48], [5.7, -3.25, 18.53], [6.96, -1.35, 19.63], [4.43, -3.63, 20.68], [5.69, -1.72, 21.8], [6.96, 2.47, 2.21], [5.69, 0.57, 3.33], [8.23, 2.85, 4.38], [6.96, 0.95, 5.48], [6.97, 3.23, 6.52], [5.71, 1.33, 7.63], [8.24, 3.61, 8.66], [6.98, 1.72, 9.8], [6.98, 3.98, 10.79], [5.74, 2.07, 12.01], [6.98, 3.97, 13.19], [6.98, 1.71, 14.22], [8.25, 3.6, 15.3], [5.71, 1.32, 16.37], [6.97, 3.22, 17.45], [6.96, 0.94, 18.53], [8.23, 2.84, 19.62], [5.69, 0.57, 20.68], [6.96, 2.47, 21.8], [8.22, 6.66, 2.21], [6.96, 4.76, 3.33], [9.49, 7.04, 4.38], [8.23, 5.14, 5.48], [8.23, 7.43, 6.54], [6.97, 5.53, 7.62], [9.5, 7.81, 8.67], [8.24, 5.89, 9.79], [8.24, 8.14, 10.8], [6.98, 6.24, 12.0], [8.24, 8.13, 13.21], [8.26, 5.86, 14.19], [9.5, 7.78, 15.33], [6.97, 5.51, 16.36], [8.23, 7.41, 17.47], [8.23, 5.13, 18.52], [9.49, 7.04, 19.63], [6.96, 4.76, 20.67], [8.22, 6.66, 21.8], [8.22, -1.72, 2.2], [6.96, -3.62, 3.33], [9.49, -1.34, 4.38], [8.23, -3.24, 5.48], [8.23, -0.96, 6.53], [6.97, -2.85, 7.65], [9.51, -0.58, 8.67], [8.23, -2.48, 9.84], [8.26, -0.17, 10.81], [6.98, -1.9, 12.04], [8.27, -0.17, 13.22], [8.21, -2.52, 14.16], [9.5, -0.61, 15.33], [6.97, -2.87, 16.36], [8.23, -0.97, 17.47], [8.23, -3.25, 18.53], [9.49, -1.35, 19.63], [6.96, -3.63, 20.68], [8.22, -1.72, 21.8], [9.49, 2.47, 2.21], [8.22, 0.57, 3.33], [10.76, 2.85, 4.39], [9.5, 0.95, 5.48], [9.51, 3.24, 6.55], [8.24, 1.33, 7.63], [10.8, 3.64, 8.77], [9.51, 1.71, 9.79], [9.46, 3.96, 10.81], [8.23, 2.07, 12.01], [9.61, 3.94, 13.18], [9.52, 1.7, 14.22], [10.79, 3.61, 15.3], [8.24, 1.31, 16.37], [9.5, 3.22, 17.46], [9.5, 0.94, 18.52], [10.75, 2.84, 19.62], [8.22, 0.56, 20.67], [9.48, 2.47, 21.8], [1.93, 4.07, 11.36]], "top_of_the_easiest_route_A": [[3.16, 2.12, 0.0], [1.9, 0.2, 1.2], [1.9, 0.2, 22.81], [5.69, 2.12, 0.0], [4.42, 0.2, 1.2], [4.42, 0.2, 22.81], [6.95, 6.31, 0.0], [5.69, 4.39, 1.2], [5.69, 4.39, 22.81], [6.95, -2.08, 0.0], [5.69, -4.0, 1.2], [5.69, -4.0, 22.81], [8.22, 2.12, 0.0], [6.95, 0.2, 1.2], [6.95, 0.2, 22.81], [9.48, 6.31, 0.0], [8.22, 4.39, 1.2], [8.22, 4.39, 22.81], [9.48, -2.08, 0.0], [8.22, -4.0, 1.2], [8.22, -4.0, 22.81], [10.75, 2.12, 0.0], [9.48, 0.2, 1.2], [9.48, 0.2, 22.81], [1.9, 2.48, 2.2], [0.64, 0.58, 3.33], [3.17, 2.86, 4.35], [1.91, 0.97, 5.47], [1.89, 3.26, 6.48], [0.67, 1.38, 7.64], [3.18, 3.66, 8.52], [1.95, 1.79, 9.84], [0.67, 2.08, 11.99], [1.89, 3.94, 13.17], [1.91, 1.67, 14.24], [3.18, 3.59, 15.31], [0.64, 1.3, 16.38], [1.91, 3.21, 17.46], [1.91, 0.93, 18.54], [3.17, 2.84, 19.63], [0.64, 0.56, 20.68], [1.9, 2.47, 21.8], [4.43, 2.48, 2.2], [3.16, 0.58, 3.32], [5.71, 2.86, 4.36], [4.43, 0.97, 5.47], [4.46, 3.25, 6.48], [3.18, 1.35, 7.63], [5.66, 3.65, 8.72], [4.41, 1.79, 9.84], [3.18, 1.82, 12.14], [4.48, 3.93, 13.16], [4.46, 1.67, 14.24], [5.72, 3.59, 15.33], [3.18, 1.3, 16.39], [4.44, 3.21, 17.46], [4.44, 0.93, 18.54], [5.69, 2.84, 19.63], [3.16, 0.56, 20.68], [4.42, 2.47, 21.8], [5.69, 6.67, 2.2], [4.43, 4.77, 3.32], [6.96, 7.06, 4.37], [5.71, 5.17, 5.46], [5.72, 7.46, 6.52], [4.46, 5.57, 7.59], [6.97, 7.82, 8.68], [5.67, 5.9, 9.8], [5.71, 8.2, 10.8], [4.44, 6.23, 11.96], [5.72, 8.15, 13.19], [5.71, 5.87, 14.19], [6.96, 7.77, 15.34], [4.44, 5.5, 16.36], [5.7, 7.4, 17.48], [5.7, 5.12, 18.53], [6.96, 7.03, 19.63], [4.43, 4.75, 20.68], [5.69, 6.66, 21.8], [5.69, -1.72, 2.2], [4.43, -3.61, 3.32], [6.96, -1.32, 4.37], [5.69, -3.22, 5.46], [5.69, -0.93, 6.52], [4.44, -2.85, 7.65], [6.94, -0.5, 8.64], [5.75, -2.49, 9.81], [5.7, -0.19, 10.8], [4.46, -2.14, 12.0], [5.71, -0.23, 13.19], [5.72, -2.51, 14.19], [6.98, -0.61, 15.32], [4.45, -2.89, 16.38], [5.71, -0.98, 17.48], [5.7, -3.26, 18.53], [6.96, -1.36, 19.63], [4.43, -3.64, 20.68], [5.69, -1.73, 21.8], [6.96, 2.48, 2.2], [5.69, 0.58, 3.33], [8.22, 2.87, 4.38], [6.96, 0.98, 5.48], [6.96, 3.26, 6.55], [5.68, 1.38, 7.64], [8.23, 3.64, 8.71], [6.95, 1.74, 9.8], [6.91, 4.0, 10.82], [5.7, 2.07, 11.99], [6.99, 3.96, 13.2], [6.98, 1.68, 14.2], [8.24, 3.57, 15.34], [5.72, 1.3, 16.38], [6.97, 3.21, 17.48], [6.97, 0.93, 18.53], [8.22, 2.84, 19.64], [5.7, 0.56, 20.68], [6.95, 2.47, 21.8], [8.22, 6.67, 2.2], [6.96, 4.77, 3.32], [9.48, 7.06, 4.37], [8.23, 5.16, 5.48], [8.23, 7.44, 6.54], [6.97, 5.54, 7.64], [9.5, 7.82, 8.68], [8.23, 5.9, 9.81], [8.23, 8.15, 10.81], [6.97, 6.24, 12.0], [8.24, 8.06, 13.25], [8.24, 5.84, 14.23], [9.51, 7.77, 15.34], [6.97, 5.5, 16.38], [8.23, 7.4, 17.48], [8.23, 5.12, 18.53], [9.49, 7.03, 19.63], [6.96, 4.75, 20.68], [8.22, 6.66, 21.8], [8.22, -1.72, 2.2], [6.95, -3.61, 3.32], [9.49, -1.32, 4.37], [8.23, -3.22, 5.46], [8.23, -0.92, 6.52], [6.95, -2.82, 7.6], [9.52, -0.5, 8.64], [8.24, -2.31, 9.66], [8.23, -0.16, 10.8], [6.98, -2.15, 11.97], [8.24, -0.23, 13.18], [8.24, -2.53, 14.16], [9.5, -0.61, 15.32], [6.97, -2.88, 16.36], [8.23, -0.98, 17.47], [8.23, -3.26, 18.53], [9.49, -1.36, 19.63], [6.96, -3.63, 20.68], [8.22, -1.73, 21.8], [9.48, 2.48, 2.2], [8.22, 0.58, 3.33], [10.74, 2.87, 4.36], [9.5, 0.98, 5.48], [9.5, 3.26, 6.55], [8.23, 1.38, 7.63], [10.81, 3.65, 8.72], [9.52, 1.74, 9.8], [9.54, 4.0, 10.82], [8.24, 2.08, 11.99], [9.49, 3.96, 13.21], [9.51, 1.68, 14.2], [10.76, 3.58, 15.33], [8.24, 1.3, 16.38], [9.49, 3.21, 17.49], [9.49, 0.93, 18.53], [10.76, 2.84, 19.63], [8.22, 0.56, 20.68], [9.49, 2.47, 21.8], [3.18, 4.0, 10.96]]}, "run_times": ["search for forms and paths on the learned potential PET-MAD, 13 runs (107 to 176 atoms): 1 to 4,255 s each on 8 vCPUs (AMD EPYC, AMD EPYC 9755, Intel Xeon).", "search for forms and paths on the learned potential PET-MAD, 2 runs (175 to 177 atoms): 1,457 to 6,781 s each on 16 vCPUs (AMD EPYC 9755).", "force constants on the learned potential PET-MAD, from which DFT's optimiser starts, 21 runs (175 to 176 atoms): 59 to 185 s each on 8 vCPUs (AMD EPYC 9755).", "r²SCAN relaxations of forms, paths and saddles in the DFT code, 23 runs (175 to 176 atoms): 17 to 101 s each on one H100.", "r²SCAN single point, with a search for lower electronic states, in the DFT code, 19 runs (107 to 176 atoms): 32 to 89 s each on one H100.", "PBEsol stresses of the perfect crystal, for its lattice, in the DFT code (1 atoms): 4 s on 16 vCPUs (AMD EPYC).", "PBEsol single point, with a search for lower electronic states, in the DFT code, 10 runs (107 to 176 atoms): 21 to 36 s each on one H100.", "RPBE stresses of the perfect crystal, for its lattice, in the DFT code (1 atoms): 5 s on 16 vCPUs (AMD EPYC).", "RPBE single point, with a search for lower electronic states, in the DFT code, 10 runs (107 to 176 atoms): 25 to 55 s each on one H100.", "r²SCAN single point, with a search for lower electronic states, in the DFT code, 2 runs (108 to 176 atoms): 371 to 789 s each on 16 vCPUs (AMD EPYC).", "PBEsol single point, with a search for lower electronic states, in the DFT code (176 atoms): 521 s on 16 vCPUs (AMD EPYC).", "RPBE single point, with a search for lower electronic states, in the DFT code (176 atoms): 469 s on 16 vCPUs (AMD EPYC).", "r²SCAN relaxations of forms, paths and saddles in the DFT code, 8 runs (107 to 108 atoms): 783 to 1,714 s each on 8 vCPUs (AMD EPYC 9755).", "PBEsol single point, with a search for lower electronic states, in the DFT code (108 atoms): 311 s on 8 vCPUs (AMD EPYC).", "RPBE single point, with a search for lower electronic states, in the DFT code (108 atoms): 339 s on 8 vCPUs (AMD EPYC)."]}